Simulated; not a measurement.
{"formula": "LaZrO2N", "space_group": "Pnma", "property": "large polarons", "method": {"name": "r²SCAN, by Fröhlich's model and Feynman's solution of it, from the band masses, the Born charges and the vibrations at Γ", "program": "dft", "known_error": "In our tests on six simple semiconductors and halides, the electrons' coupling lay within 20% of the value that follows from measurements in five (listed by Devreese, arXiv:cond-mat/0004497) and was half of it in CuCl (whose measured phonon we took from memory), and holes, edges of d or f bands and compounds of Pb, Bi or Po weren't tested."}, "notes": ["Masses are in electron masses, at the polar phonons' energy from each band edge, and α is the Fröhlich coupling. The model leaves out short-range forces, which can trap a carrier whatever its α.", "Here k is in the reciprocal vectors of the cell that is given.", "The remaining notes are on the crystal's structure and ground state.", "The gap in r²SCAN is typically 20 to 30% too narrow, by our tests."], "values": {"electron_frohlich_coupling": 1.65, "electron_polaron_binding_meV": 117, "electron_polaron_mass_m_e": 0.82, "hole_frohlich_coupling": null, "hole_polaron_binding_meV": null, "hole_polaron_mass_m_e": null, "mean_longitudinal_polar_phonon_meV": 70}, "structure": {"cell": {"a": 5.777, "b": 8.49, "c": 5.742}, "sites": [["La", "4c", 0.0314, 0.25, 0.4888], ["Zr", "4a", 0, 0, 0], ["O", "8d", 0.1828, 0.5325, 0.3174], ["N", "4c", 0.4743, 0.25, 0.4267]], "relaxed_in": "r²SCAN", "starting_structure": "a calculated one from the Materials Project"}, "ground_state": {"method": "r²SCAN", "program": "dft", "energy_above_hull_meV_per_atom": 19, "magnetic_order": "none"}, "notes_on_the_results": {"notes": ["ε∞ is 6.27 and ε₀ is 68.5, and 1/ε∞ − 1/ε₀, as a mean over directions, is 0.145. The longitudinal polar modes that screen most lie between 53 and 86 meV.", "Electrons, at Γ: the conductivity mass is 0.59, and α uses ⟨√m⟩² = 0.63. Summed over the polar modes, α is 1.65, and with a mean phonon of 70 meV the length √(ħ/2mω) is 9.3 Å. The polaron is bound by 117 meV, and its mass is 0.82.", "Holes, at the zone-boundary point k = (0.5, 0, 0.5): the conductivity mass is 0.69, and α uses ⟨√m⟩² = 1.3, over 2 bands. Summed over the polar modes, α is 2.42, and with a mean phonon of 69 meV the length √(ħ/2mω) is 6.5 Å. The polaron is bound by 172 meV, and its mass is 1.8. With the band's anisotropy, the coupling is taken to add to the polaron's mass as α = 4.01 would in a round band. The bands' mixing, which is left out, would make the polaron heavier. By direction and band, the masses run from about 0.24 to 26 or more, so one mass stands for them only roughly. None of these numbers for the holes counts as a value, since in r²SCAN another valley at Γ, or a flat stretch of the band, lies within 0.05 eV of their edge, and the model leaves that out."]}, "run_times": {"this_property": ["r²SCAN DFPT Γ-point phonons, permittivity and Born charges with their ground state (20 atoms, 72 k-points, further k-points of its own for the field's response): 68 s on 16 vCPUs (AMD EPYC).", "r²SCAN single point with band energies, 2 runs (20 atoms, 36 k-points, bands at 56 k-points): 12 to 13 s each on 16 vCPUs (Intel Xeon).", "r²SCAN single point with band energies, 2 runs (20 atoms, 36 k-points, bands at 4 k-points): 10 to 18 s each on 4 vCPUs (Intel Xeon).", "Together these used 27 vCPU-minutes."]}}